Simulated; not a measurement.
{"formula": "GeO2", "space_group": "P4_2/mnm", "property": "point defect", "of": {"defect": "interstitial Ge"}, "method": {"name": "HSE06 supercell at one k-point, with the atoms held where r²SCAN left them after a search in PBEsol, and corrected for its size", "program": "VASP 6.6.1, with our DFT code for the band gap and the permittivities, and pydefect 0.10.1 for the correction", "known_error": "This sort of defect wasn't checked systematically, but donors' levels deeper than 0.1 eV were 0.3 eV from measured ones on average, and anion vacancies' 0.5 eV."}, "notes": ["Charges from +4 to 0 were calculated, in a supercell of 96 atoms whose images lie 10.5 Å apart. There, at one mean-value k-point, away from Γ, VASP relaxed 22 defect structures with PBEsol, and then, with r²SCAN, the best at each charge that the defect held. A relaxation stops, often at its first step in the second functional, once it is predicted to gain under 4 meV more in the first or 8 meV in the second, and that gain is counted. One that runs out of steps may have up to 50 meV left. The size correction (after Kumagai and Oba) uses a static permittivity of 10.4 to 14.1 by axis.", "Only the nearest neighbours are listed, so longer bonds may be left out.", "The remaining notes are on the crystal's structure and ground state.", "The gap in r²SCAN is typically 20 to 30% too narrow, by our tests."], "caution": "Some of these results are doubtful; see the notes after them.", "structure": {"cell": {"a": 4.411, "c": 2.87}, "sites": [["Ge", "2a", 0, 0, 0], ["O", "4f", 0.306, 0.306, 0]], "relaxed_in": "r²SCAN", "starting_structure": "a calculated one from the Materials Project"}, "values": {"host_band_gap_eV": 3.73, "stable_charges": [4, 2, 1, 0], "further_charges_may_be_stable": true, "transition_levels": [{"charges": "+4/+2", "above_valence_band_eV": 2.44, "below_conduction_band_eV": 1.29}, {"charges": "+2/+1", "above_valence_band_eV": 3.65, "below_conduction_band_eV": 0.09, "kind": "shallow donor"}, {"charges": "+1/0", "above_valence_band_eV": 3.71, "below_conduction_band_eV": 0.02, "kind": "shallow donor"}]}, "ground_state": {"method": "r²SCAN", "program": "our DFT code", "energy_above_hull_meV_per_atom": 0, "magnetic_order": "none"}, "notes_on_the_results": {"notes": ["VASP then ran HSE06 on four of the defect's structures and on the perfect cell, with the atoms held. Those are the states that were stable in r²SCAN or might become so, and the hybrid hasn't tested any other charge. The valence-band top is the perfect cell's highest level, moved by r²SCAN's step from its k-point to the true top, and the gap of 3.7 eV is HSE06's by our DFT code.", "As the Fermi level rises through the gap, the defect's charge goes from +4 to +2, then +1, then 0. (+4/+2) lies 2.44 eV above the valence-band top and 1.29 eV below the conduction-band bottom. It takes more than one electron at once (negative U), and there the charge +3 lies 0.51 eV higher. (+2/+1) is shallow: no deeper state of its electron was found, and a hydrogen-like model with a calculated band mass of 0.27 free-electron masses binds it by roughly 0.09 eV. (+1/0) is shallow: no deeper state of its electron was found, and a hydrogen-like model with a calculated band mass of 0.27 free-electron masses binds it by roughly 0.022 eV. No negative state was found to be stable in the gap.", "Counting from the valence-band top, the study from r²SCAN's energies, in the same gap, has (+4/+2) at 2.46 eV; (+2/+1) shallow, about 0.09 eV from the conduction-band bottom by a hydrogen-like model; (+1/0) shallow, about 0.022 eV from the conduction-band bottom by a hydrogen-like model.", "At a charge of +2, it has 4 O at 1.78 to 1.99 Å, and one Ge atom has moved 1.1 Å away from it. At a charge of +4, it has 4 O at 1.73 to 1.83 Å, and one Ge atom has moved 1.6 Å away from it.", "In HSE06 some of the charge is in a band at a charge of +1, so that state is left out.", "No run was made at a negative charge, since the search stops where PBEsol shows no level of the defect's own for more electrons, so such a state isn't ruled out. No search was made for a distortion that traps its electron on the host's atoms, and one so light is taken to stay free.", "These further numbers aren't settled. A state at a charge of +1 isn't counted, since some of the charge is in a band. If it is counted, then by HSE06's own states, at +4, +3, +2 and +1, (+2/+1) lies 0.71 eV inside the conduction band. The energy of so spread an electron depends on the cell. At its one k-point, the perfect crystal's lowest empty level lies 1.05 eV above the conduction-band bottom, and the electron gains up to 0.15 eV by exchange with itself.", "A shallow level's depth isn't the hybrid's own, since the model takes its mass and permittivity from the study in r²SCAN. HSE06 often makes so wide a gap too narrow, by a few tenths of an eV or, in the widest, by over 2 eV, so levels may lie further from one edge or both than is given, and one just inside the true gap may be missed.", "The remaining notes are on the crystal's structure and ground state.", "The crystal's relaxation began in space group Pnnm with 6 atoms in the primitive cell, and ended within 0.03 Å of the higher symmetry of space group P4_2/mnm."]}, "run_times": {"this_property": ["Our DFT code, r²SCAN single point (6 atoms, 160 k-points): 4 s on 4 vCPUs (AMD EPYC).", "Our DFT code, HSE06 single point (6 atoms, 200 k-points): 8 s on 16 vCPUs (AMD EPYC).", "Our DFT code, r²SCAN single point with band energies (6 atoms, 490 k-points, bands at 4 k-points): 6 s on 4 vCPUs (AMD EPYC).", "Our DFT code, r²SCAN DFPT Γ-point phonons, permittivity and Born charges with their ground state (6 atoms, 250 k-points, further k-points of its own for the field's response): 23 s on 4 vCPUs (AMD EPYC).", "pydefect, finite-size charge corrections, 23 runs: 2 to 3 s each on 4 vCPUs (AMD EPYC), summing to 64 s.", "Its runs, timed or not, include those on the perfect crystal, and the semilocal search for the defect's structures."]}}